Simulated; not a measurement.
{"series": "Ions by the loss of F from SiHFX2, in the gas", "what_changes": "the ligand X", "about": "These values are gathered from the members' own records, and the series may have further members that aren't given here. A pair of members is compared in the methods that have both. The methods disagree on it if two put it in opposite orders, each by more than any stated margin, and it's otherwise too close to tell if one is within that margin. Signs are counted likewise. A percentage is null where the mean size is within the margin. Agreement between methods doesn't show that they're right.", "quantities": [{"quantity": "the threshold at 0 K of dissociative attachment, with the electron on what is lost, in eV", "methods_and_checks": ["A threshold is the least energy that an electron has to bring for the parts at rest, with no barrier or resonance calculated, and a negative one means that the step gives out energy. Single points in PySCF, in a triple-zeta basis with diffuse functions (quadruple zeta for CCSD(T)), on ωB97X-D3(BJ) structures, with a shared spin–orbit shift and, unless the value is vertical, zero-point energy. A member may never have been made. Each ion has the lowest form that any start reached. Other isomers weren't searched for, and may lie lower. Thresholds of attachment aren't checked against measurements."], "members": [{"member": "e⁻ + SiHFCl2 → SiHCl2 + F⁻ (X = Cl)", "ωB97M-V": 3.33, "PBE0-D3(BJ)": 3.15, "r²SCAN-D4": 3.19, "B2GP-PLYP-D3(BJ)": 3.23, "CCSD(T)": 3.35}, {"member": "e⁻ + SiHFBr2 → SiHBr2 + F⁻ (X = Br)", "ωB97M-V": 3.19, "PBE0-D3(BJ)": 3.01, "r²SCAN-D4": 3.04, "B2GP-PLYP-D3(BJ)": 3.08, "CCSD(T)": 3.2}, {"member": "e⁻ + SiHFI2 → SiHI2 + F⁻ (X = I)", "ωB97M-V": 3.0, "PBE0-D3(BJ)": 2.82, "r²SCAN-D4": 2.85, "B2GP-PLYP-D3(BJ)": 2.88, "CCSD(T)": 2.99}], "agreement": {"margin": 0.05, "all methods": {"on_each_member's_sign": {"agree": 3, "disagree": 0}, "on_each_pair's_order": {"agree": 3, "disagree": 0}}, "PBE0-D3(BJ) against ωB97M-V": {"on_each_member's_sign": {"agree": 3, "disagree": 0}, "on_each_pair's_order": {"agree": 3, "disagree": 0}, "mean_difference": -0.18, "mean_absolute_difference_as_percent_of_the_mean_size": 5.7, "mean_absolute_difference_in_changes_between_members_as_percent_of_their_mean_size": 0.0}, "r²SCAN-D4 against ωB97M-V": {"on_each_member's_sign": {"agree": 3, "disagree": 0}, "on_each_pair's_order": {"agree": 3, "disagree": 0}, "mean_difference": -0.147, "mean_absolute_difference_as_percent_of_the_mean_size": 4.6, "mean_absolute_difference_in_changes_between_members_as_percent_of_their_mean_size": 3.0}, "B2GP-PLYP-D3(BJ) against ωB97M-V": {"on_each_member's_sign": {"agree": 3, "disagree": 0}, "on_each_pair's_order": {"agree": 3, "disagree": 0}, "mean_difference": -0.11, "mean_absolute_difference_as_percent_of_the_mean_size": 3.5, "mean_absolute_difference_in_changes_between_members_as_percent_of_their_mean_size": 6.1}, "CCSD(T) against ωB97M-V": {"on_each_member's_sign": {"agree": 3, "disagree": 0}, "on_each_pair's_order": {"agree": 3, "disagree": 0}, "mean_difference": 0.00667, "mean_absolute_difference_as_percent_of_the_mean_size": 0.4, "mean_absolute_difference_in_changes_between_members_as_percent_of_their_mean_size": 9.1}}}, {"quantity": "the threshold at 0 K of dissociative ionisation, in eV", "methods_and_checks": ["A threshold is the least energy that an electron has to bring for the parts at rest, with no barrier or resonance calculated, and a negative one means that the step gives out energy. Single points in PySCF, in a triple-zeta basis with diffuse functions (quadruple zeta for CCSD(T)), on ωB97X-D3(BJ) structures, with a shared spin–orbit shift and, unless the value is vertical, zero-point energy. A member may never have been made. Each ion has the lowest form that any start reached. Other isomers weren't searched for, and may lie lower. The check that follows covers only the members that are marked as within it. On 16 measured thresholds of dissociative ionisation (of halomethanes, three hydrides and three carbonyls), ωB97M-V is off by a mean of 0.25 eV (2.1%), which passes the limit of 3% that was set beforehand, as do its trends."], "members": [{"member": "e⁻ + SiHFCl2 → SiHCl2⁺ + F + 2 e⁻ (X = Cl)", "ωB97M-V": 14.35, "PBE0-D3(BJ)": 14.26, "r²SCAN-D4": 14.4, "B2GP-PLYP-D3(BJ)": 14.34, "CCSD(T)": 14.47}, {"member": "e⁻ + SiHFBr2 → SiHBr2⁺ + F + 2 e⁻ (X = Br)", "ωB97M-V": 14.07, "PBE0-D3(BJ)": 13.94, "r²SCAN-D4": 14.08, "B2GP-PLYP-D3(BJ)": 14.02, "CCSD(T)": 14.16}, {"member": "e⁻ + SiHFI2 → SiHI2⁺ + F + 2 e⁻ (X = I)", "ωB97M-V": 13.68, "PBE0-D3(BJ)": 13.49, "r²SCAN-D4": 13.62, "B2GP-PLYP-D3(BJ)": 13.55, "CCSD(T)": 13.67}], "agreement": {"margin": 0.05, "all methods": {"on_each_member's_sign": {"agree": 3, "disagree": 0}, "on_each_pair's_order": {"agree": 3, "disagree": 0}}, "PBE0-D3(BJ) against ωB97M-V": {"on_each_member's_sign": {"agree": 3, "disagree": 0}, "on_each_pair's_order": {"agree": 3, "disagree": 0}, "mean_difference": -0.137, "mean_absolute_difference_as_percent_of_the_mean_size": 1.0, "mean_absolute_difference_in_changes_between_members_as_percent_of_their_mean_size": 14.9}, "r²SCAN-D4 against ωB97M-V": {"on_each_member's_sign": {"agree": 3, "disagree": 0}, "on_each_pair's_order": {"agree": 3, "disagree": 0}, "mean_difference": 0.0, "mean_absolute_difference_as_percent_of_the_mean_size": 0.3, "mean_absolute_difference_in_changes_between_members_as_percent_of_their_mean_size": 16.4}, "B2GP-PLYP-D3(BJ) against ωB97M-V": {"on_each_member's_sign": {"agree": 3, "disagree": 0}, "on_each_pair's_order": {"agree": 3, "disagree": 0}, "mean_difference": -0.0633, "mean_absolute_difference_as_percent_of_the_mean_size": 0.5, "mean_absolute_difference_in_changes_between_members_as_percent_of_their_mean_size": 17.9}, "CCSD(T) against ωB97M-V": {"on_each_member's_sign": {"agree": 3, "disagree": 0}, "on_each_pair's_order": {"agree": 3, "disagree": 0}, "mean_difference": 0.0667, "mean_absolute_difference_as_percent_of_the_mean_size": 0.5, "mean_absolute_difference_in_changes_between_members_as_percent_of_their_mean_size": 19.4}}}, {"quantity": "the threshold at 0 K of dissociative attachment, with the electron on what remains, in eV", "methods_and_checks": ["A threshold is the least energy that an electron has to bring for the parts at rest, with no barrier or resonance calculated, and a negative one means that the step gives out energy. Single points in PySCF, in a triple-zeta basis with diffuse functions (quadruple zeta for CCSD(T)), on ωB97X-D3(BJ) structures, with a shared spin–orbit shift and, unless the value is vertical, zero-point energy. A member may never have been made. Each ion has the lowest form that any start reached. Other isomers weren't searched for, and may lie lower. Thresholds of attachment aren't checked against measurements."], "members": [{"member": "e⁻ + SiHFCl2 → SiHCl2⁻ + F (X = Cl)", "ωB97M-V": 4.24, "PBE0-D3(BJ)": 4.15, "r²SCAN-D4": 4.34, "B2GP-PLYP-D3(BJ)": 4.33, "CCSD(T)": 4.35}, {"member": "e⁻ + SiHFBr2 → SiHBr2⁻ + F (X = Br)", "ωB97M-V": 3.88, "PBE0-D3(BJ)": 3.79, "r²SCAN-D4": 3.98, "B2GP-PLYP-D3(BJ)": 3.96, "CCSD(T)": 3.97}, {"member": "e⁻ + SiHFI2 → SiHI2⁻ + F (X = I)", "ωB97M-V": 3.46, "PBE0-D3(BJ)": 3.37, "r²SCAN-D4": 3.55, "B2GP-PLYP-D3(BJ)": 3.54, "CCSD(T)": 3.53}], "agreement": {"margin": 0.05, "all methods": {"on_each_member's_sign": {"agree": 3, "disagree": 0}, "on_each_pair's_order": {"agree": 3, "disagree": 0}}, "PBE0-D3(BJ) against ωB97M-V": {"on_each_member's_sign": {"agree": 3, "disagree": 0}, "on_each_pair's_order": {"agree": 3, "disagree": 0}, "mean_difference": -0.09, "mean_absolute_difference_as_percent_of_the_mean_size": 2.3, "mean_absolute_difference_in_changes_between_members_as_percent_of_their_mean_size": 0.0}, "r²SCAN-D4 against ωB97M-V": {"on_each_member's_sign": {"agree": 3, "disagree": 0}, "on_each_pair's_order": {"agree": 3, "disagree": 0}, "mean_difference": 0.0967, "mean_absolute_difference_as_percent_of_the_mean_size": 2.5, "mean_absolute_difference_in_changes_between_members_as_percent_of_their_mean_size": 1.3}, "B2GP-PLYP-D3(BJ) against ωB97M-V": {"on_each_member's_sign": {"agree": 3, "disagree": 0}, "on_each_pair's_order": {"agree": 3, "disagree": 0}, "mean_difference": 0.0833, "mean_absolute_difference_as_percent_of_the_mean_size": 2.2, "mean_absolute_difference_in_changes_between_members_as_percent_of_their_mean_size": 1.3}, "CCSD(T) against ωB97M-V": {"on_each_member's_sign": {"agree": 3, "disagree": 0}, "on_each_pair's_order": {"agree": 3, "disagree": 0}, "mean_difference": 0.09, "mean_absolute_difference_as_percent_of_the_mean_size": 2.3, "mean_absolute_difference_in_changes_between_members_as_percent_of_their_mean_size": 5.1}}}]}